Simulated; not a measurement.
{"formula": "Y4AlN3", "space_group": "P6_3/mmc", "property": "vacancy", "of": {"defect": "N vacancy", "charge": 0}, "method": {"name": "r²SCAN supercell, relaxed in a fixed cell", "program": "dft", "known_error": "In 25 pure metals the vacancy's energy was 0.3 eV from the measured one on average and up to 1.1 eV off; no alloy or metallic compound was checked, and of magnetic compounds only two oxides, whose O vacancies were 0.3 and 0.9 eV too high."}, "notes": ["An element's sites are numbered in the order in which the structure lists them."], "structure": {"cell": {"a": 3.478, "c": 26.678}, "sites": [["Y", "4e", 0, 0, 0.1555], ["Y", "4f", "1/3", "2/3", 0.0517], ["Al", "2c", "1/3", "2/3", 0.25], ["N", "2a", 0, 0, 0], ["N", "4f", "1/3", "2/3", 0.6078]], "relaxed_in": "r²SCAN", "starting_structure": "a calculated one from the Open Quantum Materials Database"}, "values": {"formation_energy_with_its_atom_put_in_its_element_eV": null, "element_as": null, "change_of_net_moment_muB": null}, "ground_state": {"method": "r²SCAN", "program": "dft", "energy_above_hull_meV_per_atom": 86, "magnetic_order": "none"}, "notes_on_the_results": {"notes": ["Its energy isn't settled. Of the 79 atoms over 5.4 Å away, it moves 6 by more than the 0.5 Å that is allowed. The largest such move is Al's 0.51 Å, so the supercell may be too small for it, or the crystal unstable. The crystal itself has a lower form, into which the defect lets it relax. With the atom put back, the supercell of 112 atoms relaxes to 4 meV per atom under the crystal, or 0.41 eV in all. There Al has moved furthest, by 0.51 Å, and to within 0.1 Å the space group is P6_3/m. In a metal, so small a gain may come from the sampling of k-points. In a supercell of 112 atoms that repeats every 9.2 Å, the calculation gave 4.38 eV for the vacancy on N1, against N₂ molecules. The vacancy is set against the supercell relaxed without it, which lies 0.41 eV under the undistorted crystal. A lone vacancy's energy in this crystal may be very different, so nothing here counts as a value. A learned potential (PET-OMat) finds the crystal itself ready to distort, as DFT does, so DFT started from the undistorted crystal. Other minima weren't looked for, and one may be lower."]}, "run_times": {"this_property": ["Choice of a supercell: 2 s on 16 vCPUs (Intel Xeon).", "The learned potential PET-OMat, relaxations of a supercell with a vacancy (111 atoms, 2 defect positions): 71 s on 16 vCPUs (Intel Xeon).", "r²SCAN relaxation in a fixed cell, 3 runs (9 k-points): from 22 s (112 atoms, 4 steps) to 1.9 min (111 atoms, 8 steps) on 16 vCPUs (AMD EPYC), summing to 3.2 min.", "r²SCAN single point, 3 runs: from 93 s (16 atoms, 1,029 k-points) to 4.9 min (111 atoms, 147 k-points) on 16 vCPUs (AMD EPYC), summing to 9.0 min.", "r²SCAN single point (16 atoms, 63 k-points): 42 s on 4 vCPUs (Intel Xeon Platinum 8488C).", "r²SCAN single point (111 atoms, 147 k-points): 6 s on one H100 GPU.", "Together these used 3.6 vCPU-hours and 6 s of an H100.", "Its runs, timed or not, include those on the perfect crystal, but not any shared ones behind its element's energy."]}}